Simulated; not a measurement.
{"formula": "Tl4BiPa3O12", "space_group": "Im-3m", "property": "relaxed structure and formation energy", "method": {"name": "r²SCAN", "program": "dft", "known_error": "On compounds of Pa to Cm in our tests, with or without rVV10, it missed over 50 measured formation enthalpies by 0.07 to 0.08 eV per atom and 147 volumes by 2.2% on average. Its competing phases and elements may have used any of our builds. Put on one zero, their energies agreed within 0.13 meV per atom in nine of ten, but about one magnetic run in fifty ended in another state."}, "notes": ["A learned potential took the relaxation's first steps, and DFT finished it. No distortion of lower symmetry was looked for, except any that an order of spins or orbitals brings, so the crystal may be unstable against one.", "The values with spin–orbit coupling rest on a further run, with no atom moved. All the others leave it out. With Pa to Cm we haven't tested the coupling's effect on the formation energy against measurement, and it can differ much between functionals and between programs.", "The hull is built from a list of measured and predicted phases of these elements, in the same method. Most of those were relaxed by a learned potential and then loosely by DFT, which in a few left the potential's cell as it was.", "In our tests the cohesive energies of Th to Cm missed by up to 1 eV per atom.", "Without spin–orbit coupling, which lowers free atoms of Tl, Pb, Bi and Po, the cohesive energy is too high.", "A label such as O1 counts that element's sites, in the structure's order.", "Our list of phases has no other structure of this formula, so none was compared.", "Few compounds of Pa have been made, so a missing competing phase is likelier than usual.", "Protactinium has no stable isotope, so this crystal is radioactive.", "Where empty 5f levels set the gap, that in r²SCAN can be far narrower than a hybrid functional's, and we haven't tested it against measurement."], "caution": "Some of these results are doubtful; see the notes after them.", "structure": {"cell": {"a": 8.676}, "sites": [["Tl", "8c", 0.25, 0.25, 0.25], ["Bi", "2a", 0, 0, 0], ["Pa", "6b", 0, 0.5, 0.5], ["O", "12d", 0.25, 0, 0.5], ["O", "12e", 0.2466, 0, 0]], "relaxed_in": "r²SCAN", "before_relaxation": {"source": "a calculated one from the Alexandria database", "space_group": "Im-3m", "cell": {"a": 8.756}, "sites": [["Tl", "8c", 0.25, 0.25, 0.25], ["Bi", "2a", 0, 0, 0], ["Pa", "6b", 0, 0.5, 0.5], ["O", "12d", 0.25, 0, 0.5], ["O", "12e", 0.2492, 0, 0]]}}, "values": {"formation_energy_eV_per_atom": -2.425, "energy_above_hull_meV_per_atom": 53, "cohesive_energy_eV_per_atom": 5.62, "band_gap_eV": 1.19, "density_g_per_cm3": 9.72, "volume_Å3_per_atom": 16.32, "magnetic_order": "none", "formation_energy_with_spin_orbit_eV_per_atom": -2.381, "band_gap_with_spin_orbit_eV": 1.16, "dimensions_of_bonding": 3, "is_polar": false, "nearest_neighbours_Å": {"Bi–O": 2.14, "Pa–O": 2.17, "Tl–O": 3.07}, "neighbours": {"Tl": "12 O at 3.07 Å [TlO₁₂ cuboctahedron]", "Bi": "6 O at 2.14 Å [BiO₆ octahedron]", "Pa": "6 O (4 at 2.17 and 2 at 2.20 Å) [PaO₆ octahedron]", "O1": "2 Pa at 2.17 Å (180° apart) and 4 Tl at 3.07 Å", "O2": "1 Bi at 2.14 Å, 1 Pa at 2.20 Å and 4 Tl at 3.07 Å"}, "shortest_distances_of_other_pairs_Å": {"Tl–Bi": 3.76, "Tl–Pa": 3.76}, "lowest_mixture_of_other_formulas": [{"formula": "TlPaO3", "space_group": "Pm-3m", "share_of_atoms": 0.5, "formation_energy_eV_per_atom": -2.948, "structure_is_from": "the Materials Project"}, {"formula": "BiPaO4", "space_group": "R-3m", "share_of_atoms": 0.3, "formation_energy_eV_per_atom": -2.845, "structure_is_from": "our own calculations"}, {"formula": "Tl4O3", "space_group": "P2_1/m", "share_of_atoms": 0.117, "formation_energy_eV_per_atom": -0.727, "structure_is_from": "the Materials Project"}, {"formula": "Tl2O3", "space_group": "Ia-3", "share_of_atoms": 0.083, "formation_energy_eV_per_atom": -0.783, "structure_is_from": "the Materials Project"}], "energy_above_that_mixture_meV_per_atom": 53}, "notes_on_the_results": {"notes": ["Through its 12 O, Tl shares faces with 6 Tl, 2 Bi and 6 Pa, and corners with 12 Tl. Through its 6 O, Bi shares faces with 8 Tl, and corners with 6 Pa. Through its 6 O, Pa shares faces with 8 Tl, and corners with 2 Bi and 4 Pa (Pa–O–Pa 180°).", "The formation energy is relative to hcp Tl, rhombohedral Bi, tetragonal Pa and O₂ molecules.", "No moments survive from a start with parallel spins.", "Whether the band gap is direct is left open, since the calculated cell is nearly 4 copies of a smaller one, whose bands it folds together.", "Spin–orbit coupling changes the gap by at most a third, and on average narrows the direct gaps by under a third of the least one, so the bands are taken not to be inverted by it."]}, "run_times": {"relaxation_and_ground_state": ["The learned potential PET-MAD, first guess at the structure, which DFT may not use (20 atoms): 13 s on 4 vCPUs (AMD EPYC).", "r²SCAN single point, 3 runs (20 atoms): from 6 s (3×3×3 k-mesh) to 11 s (5×5×5 k-mesh) on 4 vCPUs (Intel Xeon), summing to 27 s.", "r²SCAN relaxation (20 atoms, 3×3×3 k-mesh, 5 steps): 12 s on 4 vCPUs (Intel Xeon).", "r²SCAN single point with band energies, 2 runs (20 atoms, 3×3×3 k-mesh): 7 s (bands at 4 k-points) and 10 s (bands at 20 k-points) on 4 vCPUs (Intel Xeon).", "r²SCAN+SOC single point with band energies, 2 runs (20 atoms, 3×3×3 k-mesh): 11 s (with a search for the band edges over many further k-points) and 13 s (bands at 6 k-points) on 16 vCPUs (Intel Xeon).", "Together these used 11 vCPU-minutes."]}}